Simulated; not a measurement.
{"material": "amorphous SiO₂/largely crystalline HfO₂ with an oxide layer of 75% Li and 25% Mo", "family": "dipole layers between amorphous silica and largely crystalline hafnia", "design": {"dopant": "Mo", "codopant": "Li", "share": 75}, "added_cations_1e14_per_cm2": {"Li": 5.44, "Mo": 1.81}, "method": "Learned potentials made this structure. NEP89 quenched the two films, and PET-MAD relaxed them, and then, with every mass set to 25 u, melted the middle of the stack at 5000 K, held it at 3200 K for 4.5 ps, cooled it to 1400 K in 9 ps and then to 100 K, and relaxed it. r²SCAN at 500 eV (PAW, Γ point, dipole correction) then relaxed it for up to 12 steps, towards 0.12 eV/Å. Atoms tagged 0 stayed where the potentials put them, and those tagged 2 moved as one body. The undoped stacks' and crystalline oxides' values were calculated beforehand in the DFT code, with the same PAW files. A threshold shift is the vacuum step of a blank, which is the same stack with a layer of HfO₂, less this stack's.", "check_against_measurements": "This method missed its check: for six elements, differences between mean shifts were 0.32 V off, where 0.25 was allowed and predicting no change gives 0.44. That supports a large change's direction, and not its size. The other quantities are unchecked. No measured shift was compared for Li. No measured shift was compared for Mo.", "limits": "There is no silicon channel, gate metal or fixed charge, and the layer was put at the interface by hand. The potentials have no explicit long-range electrostatics. PET-MAD's energies favour large dipoles more than r²SCAN's do, so it probably exaggerates differences between layers. The slab's free faces can set its gap. The melt's height is fixed by an assumed volume for each oxide, which the added thickness mostly repeats.", "note": "This is one small glass. Its step scatters from glass to glass by 0.6 to 1.2 V, depending on the layer, so only the mean of many is a prediction. A state's shares are as the DFT code divides it among the atoms, and another division would give other shares.", "zero_of_the_shifts": "The blank only adds HfO₂ to HfO₂, which should shift nothing, yet its vacuum step lies 0.26 ± 0.05 V from that of the stack with no layer, for an unknown cause. So the zero of these shifts is unsure by about that much, and those from the blank were mostly more negative than the measured ones.", "threshold_shift_of_all_cells_V": {"mean": -0.818, "standard_error": 0.082, "cells": 128, "mean_from_the_stack_with_no_layer": -0.553}, "r2SCAN": {"vacuum_step_hafnia_less_silica_eV": -1.187, "slab_gap_eV": 2.31, "highest_filled_state_shares": {"O": 0.93, "Si": 0.0, "Hf": 0.07, "Li": 0.0, "Mo": 0.0}, "lowest_empty_state_shares": {"O": 0.41, "Si": 0.01, "Hf": 0.03, "Li": 0.0, "Mo": 0.55}, "threshold_shift_V": -0.043, "largest_force_left_eV_per_angstrom": 0.119, "dopants": {"Li": {"effective_coordination_number": 2.9, "oxygen_bond_angstrom": 1.935, "share_of_its_oxygens_on_Si": 0.6, "share_of_its_oxygens_on_Hf": 0.47}, "Mo": {"effective_coordination_number": 4.01, "oxygen_bond_angstrom": 1.781, "share_of_its_oxygens_on_Si": 0.33, "share_of_its_oxygens_on_Hf": 0.44}}, "Si_O_Si_bridges": 43, "oxygens_on_one_Si": 10, "O_O_bonds": 0}, "structure_from_the_learned_potentials": {"cell_angstrom": [10.5, 10.5, 28.0], "elements": "O Si O O Si Si O O O O O Si O Si O Si O O Si O O O O Si Si O Si O Si O Si O O O Si Si O O Si O O O Si O Si O Si Si Si O O O Si Si O O O Si O O O O O O O Si O O O O O O O O O Hf Hf O O O O O O O O Hf O O O O O O O Hf O O O O O O Hf Hf O O O O Hf O Hf Hf O O O Hf Hf O O O O Hf O O O Hf O Hf O O O Hf Hf Hf O Hf O Hf O Hf Hf Hf Hf O O Hf O O Li O Mo O O Mo O Li O Li Li Li Li O O", "tags": "10000011001001100010110110111100101010111001000100110000111000100000101021221112222212211222121221111221111112211112122111212222222222111122111111111111111111111", "positions_angstrom": [[8.286, 9.428, 9.601], [5.124, 1.172, 6.213], [5.323, 3.706, 8.551], [8.865, 1.651, 5.916], [7.66, 2.62, 6.435], [10.136, 1.412, 6.886], [4.981, 1.416, 12.606], [3.639, 0.548, 10.404], [8.237, 4.099, 6.182], [4.528, 6.225, 8.557], [10.204, 9.425, 11.765], [8.641, 9.618, 8.043], [7.549, 8.554, 5.191], [5.083, 0.781, 11.119], [3.015, 2.982, 12.168], [0.167, 6.698, 8.577], [8.772, 8.165, 7.341], [3.753, 8.69, 9.018], [2.9, 10.006, 9.388], [9.89, 0.076, 7.764], [9.32, 3.782, 10.279], [3.47, 2.015, 14.615], [0.75, 8.021, 7.781], [0.694, 8.441, 10.984], [9.567, 0.426, 11.579], [2.434, 0.303, 8.077], [7.339, 9.354, 10.942], [5.041, 3.926, 13.751], [2.223, 3.706, 10.965], [3.263, 4.458, 9.972], [5.025, 7.752, 8.602], [9.002, 6.321, 5.373], [6.018, 1.851, 10.294], [10.246, 2.674, 7.915], [9.664, 2.392, 13.887], [6.013, 2.256, 8.748], [10.226, 1.24, 12.827], [3.163, 4.462, 7.154], [10.215, 2.678, 9.599], [1.362, 4.877, 11.74], [5.785, 9.85, 11.045], [3.552, 1.296, 5.833], [1.809, 5.321, 6.852], [6.21, 6.496, 13.426], [9.44, 5.14, 6.401], [1.423, 5.681, 8.404], [2.34, 0.419, 6.467], [0.335, 5.042, 13.037], [8.935, 7.883, 5.732], [7.305, 10.165, 7.318], [1.575, 9.415, 10.079], [0.877, 6.434, 16.884], [4.047, 4.688, 8.546], [1.264, 8.144, 6.232], [5.156, 1.198, 7.851], [0.493, 4.634, 6.131], [6.17, 7.731, 9.764], [4.184, 2.689, 13.248], [9.823, 1.192, 10.195], [9.471, 5.82, 7.878], [0.996, 1.225, 6.061], [10.416, 8.448, 5.328], [1.624, 7.705, 12.077], [2.024, 6.709, 5.985], [6.22, 2.295, 5.723], [6.49, 9.203, 6.27], [7.465, 2.416, 8.039], [5.609, 8.139, 7.126], [10.445, 7.227, 10.1], [2.268, 9.375, 5.944], [1.297, 2.775, 10.073], [5.518, 10.246, 5.536], [4.392, 5.017, 22.759], [1.913, 2.964, 17.042], [6.876, 10.266, 20.991], [8.351, 3.266, 22.378], [1.601, 6.722, 18.725], [6.319, 0.366, 18.499], [8.112, 8.434, 17.992], [1.626, 3.263, 20.992], [4.394, 8.515, 22.755], [6.873, 3.267, 20.995], [9.599, 3.275, 20.791], [4.394, 1.516, 22.756], [9.708, 10.26, 17.313], [5.761, 5.017, 21.286], [4.352, 10.268, 20.798], [3.23, 4.862, 15.73], [2.74, 9.847, 14.072], [1.626, 6.763, 20.994], [1.952, 1.511, 22.806], [9.646, 1.518, 22.744], [0.857, 1.878, 19.131], [0.513, 5.014, 21.277], [8.274, 2.955, 13.423], [7.206, 8.517, 22.806], [1.951, 5.011, 22.807], [4.343, 10.205, 16.453], [8.739, 7.128, 15.811], [3.681, 1.422, 18.761], [1.318, 4.649, 15.978], [0.516, 8.512, 21.275], [4.348, 6.768, 20.8], [5.759, 5.165, 19.231], [5.563, 8.432, 19.222], [8.002, 0.121, 11.807], [0.056, 1.656, 17.191], [8.804, 1.835, 18.414], [7.348, 6.413, 17.004], [0.516, 1.512, 21.274], [7.207, 1.515, 22.805], [1.686, 0.428, 16.372], [0.497, 8.71, 15.221], [8.202, 10.303, 18.757], [2.591, 3.034, 18.918], [1.952, 8.514, 22.806], [3.04, 5.195, 18.686], [6.875, 6.766, 20.996], [1.629, 10.264, 20.989], [1.882, 7.81, 14.08], [4.426, 6.57, 11.453], [8.237, 5.364, 18.361], [9.645, 5.018, 22.751], [9.295, 3.855, 18.751], [9.646, 8.515, 22.746], [8.352, 6.764, 22.379], [4.346, 3.272, 20.8], [9.599, 6.767, 20.79], [7.204, 5.016, 22.809], [3.097, 3.262, 22.384], [8.352, 10.265, 22.376], [5.764, 1.516, 21.284], [9.602, 10.267, 20.79], [3.099, 10.262, 22.382], [0.315, 8.232, 18.925], [4.872, 5.732, 15.001], [5.334, 6.848, 16.792], [4.618, 6.6, 18.674], [3.098, 6.762, 22.384], [5.764, 8.517, 21.284], [4.494, 10.064, 18.595], [0.507, 4.898, 19.224], [10.068, 3.686, 16.913], [9.98, 8.246, 16.966], [7.556, 8.002, 11.802], [6.748, 5.082, 15.657], [6.933, 3.745, 14.362], [6.907, 5.169, 11.078], [6.15, 6.643, 11.609], [3.078, 8.087, 18.495], [0.327, 3.635, 13.978], [3.114, 0.41, 15.401], [3.655, 7.264, 14.491], [10.304, 10.337, 14.516], [9.862, 1.559, 15.252], [2.665, 6.346, 11.118], [7.912, 3.452, 11.576], [8.984, 5.525, 10.862], [8.274, 6.546, 13.952], [1.131, 5.895, 14.2], [9.444, 5.661, 12.684]]}, "structure_after_r2SCAN": {"cell_angstrom": [10.5, 10.5, 28.0], "elements": "O Si O O Si Si O O O O O Si O Si O Si O O Si O O O O Si Si O Si O Si O Si O O O Si Si O O Si O O O Si O Si O Si Si Si O O O Si Si O O O Si O O O O O O O Si O O O O O O O O O Hf Hf O O O O O O O O Hf O O O O O O O Hf O O O O O O Hf Hf O O O O Hf O Hf Hf O O O Hf Hf O O O O Hf O O O Hf O Hf O O O Hf Hf Hf O Hf O Hf O Hf Hf Hf Hf O O Hf O O Li O Mo O O Mo O Li O Li Li Li Li O O", "tags": "10000011001001100010110110111100101010111001000100110000111000100000101021221112222212211222121221111221111112211112122111212222222222111122111111111111111111111", "positions_angstrom": [[8.312, 9.428, 9.604], [5.124, 1.172, 6.213], [5.323, 3.706, 8.551], [8.865, 1.651, 5.916], [7.66, 2.62, 6.435], [10.136, 1.412, 6.886], [5.011, 1.348, 12.598], [3.67, 0.517, 10.397], [8.237, 4.099, 6.182], [4.528, 6.225, 8.557], [10.248, 9.402, 11.774], [8.641, 9.618, 8.043], [7.549, 8.554, 5.191], [5.112, 0.746, 11.104], [3.041, 2.924, 12.123], [0.167, 6.698, 8.577], [8.772, 8.165, 7.341], [3.753, 8.69, 9.018], [2.901, 10.003, 9.382], [9.89, 0.076, 7.764], [9.355, 3.762, 10.273], [3.517, 1.976, 14.573], [0.75, 8.021, 7.781], [0.72, 8.426, 10.954], [9.626, 0.41, 11.537], [2.434, 0.303, 8.077], [7.398, 9.362, 10.963], [5.096, 3.875, 13.631], [2.234, 3.649, 10.936], [3.258, 4.44, 9.955], [5.025, 7.752, 8.602], [9.002, 6.321, 5.373], [6.032, 1.83, 10.285], [10.246, 2.674, 7.915], [9.701, 2.346, 13.79], [6.013, 2.256, 8.748], [10.348, 1.273, 12.702], [3.163, 4.462, 7.154], [10.234, 2.654, 9.588], [1.372, 4.826, 11.679], [5.84, 9.831, 11.05], [3.552, 1.296, 5.833], [1.809, 5.321, 6.852], [6.252, 6.482, 13.353], [9.44, 5.14, 6.401], [1.423, 5.681, 8.404], [2.34, 0.419, 6.467], [0.343, 5.022, 12.962], [8.935, 7.883, 5.732], [7.305, 10.165, 7.318], [1.558, 9.435, 10.048], [0.858, 6.316, 16.736], [4.047, 4.688, 8.546], [1.264, 8.144, 6.232], [5.156, 1.198, 7.851], [0.493, 4.634, 6.131], [6.186, 7.725, 9.734], [4.208, 2.635, 13.204], [9.817, 1.16, 10.137], [9.471, 5.82, 7.878], [0.996, 1.225, 6.061], [10.416, 8.448, 5.328], [1.685, 7.648, 11.975], [2.024, 6.709, 5.985], [6.22, 2.295, 5.723], [6.49, 9.203, 6.27], [7.465, 2.416, 8.039], [5.609, 8.139, 7.126], [10.426, 7.238, 10.084], [2.268, 9.375, 5.944], [1.321, 2.712, 10.039], [5.518, 10.246, 5.536], [4.391, 4.853, 22.563], [1.927, 2.846, 16.876], [6.875, 10.102, 20.796], [8.35, 3.103, 22.183], [1.605, 6.58, 18.558], [6.309, 0.23, 18.337], [8.134, 8.318, 17.854], [1.625, 3.099, 20.797], [4.393, 8.351, 22.56], [6.872, 3.104, 20.8], [9.598, 3.111, 20.595], [4.393, 1.352, 22.56], [9.72, 10.138, 17.156], [5.76, 4.853, 21.09], [4.35, 10.104, 20.603], [3.249, 4.786, 15.579], [2.746, 9.812, 13.89], [1.625, 6.599, 20.799], [1.951, 1.347, 22.61], [9.645, 1.354, 22.549], [0.885, 1.704, 18.954], [0.512, 4.85, 21.082], [8.307, 2.89, 13.323], [7.205, 8.354, 22.611], [1.95, 4.847, 22.612], [4.377, 10.049, 16.256], [8.749, 7.062, 15.648], [3.669, 1.254, 18.556], [1.338, 4.546, 15.829], [0.515, 8.348, 21.08], [4.347, 6.605, 20.605], [5.79, 5.022, 19.016], [5.561, 8.27, 19.038], [8.068, 0.112, 11.827], [0.075, 1.525, 17.045], [8.806, 1.708, 18.253], [7.371, 6.348, 16.864], [0.515, 1.349, 21.079], [7.206, 1.352, 22.61], [1.711, 0.328, 16.219], [0.564, 8.628, 15.121], [8.207, 10.195, 18.599], [2.607, 2.885, 18.743], [1.951, 8.35, 22.611], [3.039, 5.041, 18.527], [6.874, 6.602, 20.801], [1.628, 10.1, 20.794], [1.953, 7.757, 13.974], [4.454, 6.542, 11.396], [8.311, 5.307, 18.191], [9.644, 4.855, 22.556], [9.283, 3.74, 18.559], [9.645, 8.351, 22.551], [8.351, 6.601, 22.184], [4.345, 3.108, 20.605], [9.598, 6.603, 20.595], [7.203, 4.852, 22.613], [3.096, 3.098, 22.189], [8.352, 10.101, 22.181], [5.762, 1.352, 21.089], [9.601, 10.103, 20.595], [3.098, 10.098, 22.186], [0.341, 8.102, 18.787], [4.909, 5.662, 14.884], [5.354, 6.773, 16.635], [4.619, 6.444, 18.49], [3.097, 6.598, 22.189], [5.763, 8.353, 21.088], [4.498, 9.904, 18.394], [0.516, 4.732, 19.037], [10.082, 3.555, 16.75], [10.003, 8.134, 16.82], [7.591, 7.982, 11.774], [6.781, 4.998, 15.537], [6.964, 3.636, 14.301], [6.932, 5.162, 11.001], [6.174, 6.633, 11.543], [3.078, 7.936, 18.287], [0.332, 3.61, 13.904], [3.146, 0.322, 15.258], [3.718, 7.222, 14.382], [10.403, 10.26, 14.388], [9.873, 1.449, 15.112], [2.697, 6.278, 11.021], [7.927, 3.455, 11.534], [8.973, 5.513, 10.79], [8.285, 6.547, 13.825], [1.165, 5.865, 14.094], [9.46, 5.646, 12.598]]}, "run_times": ["melt and quench of 2 cells with the learned potential PET-MAD, 64 runs (161 atoms): 2,026 to 5,312 s each on 4 vCPUs (AMD EPYC, Intel Xeon).", "r²SCAN relaxation, 128 runs (161 atoms): 101 to 1,311 s each on 16 vCPUs (AMD EPYC, Intel Xeon).", "HSE06 single point, 4 runs (161 atoms): 416 to 1,036 s each on 16 vCPUs (AMD EPYC, Intel Xeon)."]}